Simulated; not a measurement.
{"formula": "Rb3Tm2SbTe6", "space_group": "C2/m", "property": "refractive index and optical absorption", "method": {"name": "r²SCAN+rVV10 by independent particles, moved to HSE06's gap, without excitons, local fields, phonons or spin–orbit coupling", "program": "our DFT code", "known_error": "We have no test with 4f electrons held in the core, and in our tests on 54 other crystals with direct gaps over 1.2 eV, it missed the refractive index measured below the gap by 3% on average."}, "notes": ["If p, d or f levels of Sb and Te form a band edge, spin–orbit coupling mixes them, which can shrink the spread between polarisations. The 4f electrons of Tm are held in the core, so every transition from or to them is missing, and the real crystal can absorb light below these onsets.", "Spin–orbit coupling, which is left out, may lower the onsets.", "The onsets share the error of HSE06's gap. In our tests on six semiconductors with 4f electrons in the core, HSE06's gap was narrower than the measured one, mostly an edge of absorption, by 0.35 eV on average and by up to 0.6.", "Coordinates of k are in the reciprocal axes of the conventional cell.", "The remaining notes are on the crystal's structure and ground state.", "Tm is calculated as trivalent, with its 4f electrons held in the core, so their moment and levels are left out. Its PAW file is pslibrary's, regenerated with an added f projector that was set by agreement with VASP.", "Tm's empty 4f level may really lie below the conduction band, and narrow the gap.", "The ground state leaves out spin–orbit coupling, which may narrow its gap.", "The gap in r²SCAN+rVV10 is usually too narrow, unless a real 4f level lies inside it."], "structure": {"cell": {"a": 7.727, "b": 13.384, "c": 8.791, "beta": 107.03}, "sites": [["Rb", "2a", 0, 0, 0], ["Rb", "4g", 0, 0.3343, 0], ["Tm", "4h", 0, 0.1668, 0.5], ["Sb", "2d", 0, 0.5, 0.5], ["Te", "4i", 0.2305, 0, 0.698], ["Te", "8j", 0.2339, 0.3322, 0.6984]], "relaxed_in": "r²SCAN+rVV10", "starting_structure": "a calculated one from the Alexandria database"}, "values": {"refractive_index_at_long_wavelengths": 2.75, "electronic_permittivity": 7.58, "refractive_index_at_589_nm": 3.24, "refractive_index_at_589_nm_by_polarisation": {"perpendicular to the ab plane": 2.88, "along b": 3.41, "along a": 3.41}, "birefringence_at_long_wavelengths": 0.262, "birefringence_at_589_nm": 0.534, "abbe_number": null, "onset_of_direct_absorption_at_1_per_μm_eV": 2.62, "onset_above_band_gap_eV": 0.12, "onset_of_direct_absorption_at_10_per_μm_eV": 2.62, "direct_absorption_at_589_nm_per_μm": 0, "efficiency_of_an_ideal_solar_cell_0.5_μm_thick_by_direct_absorption_percent": 9.7}, "ground_state": {"method": "r²SCAN+rVV10", "program": "our DFT code", "energy_above_hull_meV_per_atom": 0, "magnetic_order_without_4f_moments": "none"}, "notes_on_the_results": {"notes": ["Every transition is moved up by 0.33 eV, which makes the least direct gap 2.62 eV, as in HSE06. The band gap in HSE06 is 2.50 eV, and without phonons nothing is absorbed between the two.", "The transition across r²SCAN+rVV10's least direct gap, at a point near k = (0.14, 0.38, −0.17), is allowed: its Kane energy 2|p|²/m is 2.48 eV, as a mean over polarisations.", "Some polarisation reaches 1 per μm at 2.62 eV, and at 2.78 eV all of them do, a spread of 0.16 eV. The first polarisation lies along b and the last perpendicular to the ab plane, 90° apart.", "Up to 10 eV, the mean ε₂, smoothed by 0.1 eV, has peaks of 11 at 3.0 eV, 17 at 3.6 eV, 6.4 at 5.7 eV and 6.2 at 6.8 eV.", "The mean index rises by 0.9281 from 656 to 486 nm, for an Abbe number of 2.4, which doesn't count, since the crystal absorbs at or near those wavelengths.", "Sunlight (AM1.5G) offers 6.2 mA/cm² above the band gap of 2.50 eV, of which a film 500 nm thick on a mirror, with no reflection at its front, absorbs 4.8 by direct transitions. With only the radiative loss of a perfect absorber with that gap, a film's efficiency would be 9.7%."]}, "run_times": {"this_property": ["Our DFT code, HSE06 single point with band energies (12 atoms, 3×3×3 k-mesh, bands at 9 k-points): 4.2 min on 16 vCPUs (Intel Xeon).", "Our DFT code, r²SCAN+rVV10 single point with independent-particle optics (12 atoms, 45 k-points, 164 bands, k·p interpolation between the k-points): 2.4 min on 4 vCPUs (Intel Xeon).", "Our DFT code, r²SCAN+rVV10 single point with independent-particle optics (12 atoms, 45 k-points, 1 k-point for the optics, 35 empty bands): 60 s on 4 vCPUs (Intel Xeon).", "Together these used 81 vCPU-minutes."]}}